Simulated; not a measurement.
{"series": "Wet etching of TiF₃–OSi(OH)₃, with 3 further water molecules", "what_changes": "the etchant", "about": "These values are gathered from the members' own records, and the series may have further members that aren't given here. A pair of members is compared in the methods that have both. The methods disagree on it if two put it in opposite orders, each by more than any stated margin, and it's otherwise too close to tell if one is within that margin. Signs are counted likewise. A percentage is null where the mean size is within the margin. Agreement between methods doesn't show that they're right.", "quantities": [{"quantity": "the free-energy barrier at 25 °C, in kJ/mol, as the largest rise from the separate reactants, their complex or an intermediate", "methods_and_checks": ["Each cluster is a free molecule, whose name gives the bond that breaks after a dash, or as atoms 1 and 2 of its SMILES, and one step's rate isn't a film's etch rate. The functionals' values are def2-TZVPD single points by PySCF 2.15.1, in SMD water unless another continuum is named, on B3LYP-D4's structures, which a learned potential proposed, and with B3LYP-D4's vibrations. Any CCSD(T) is Psi4 1.11's DLPNO, with MP2's correction to the basis limit and ωB97M-V's solvation. The separate reactants are the cluster alone, and the etchant with its waters, each at 1 mol/L but for water, which is pure. Every method's barrier is along the path whose top is the lowest found by ωB97M-V, though it may start from a minimum beside that path, and every method's highest free energy is on that same path, which needn't be the lowest by the other methods. These calculations missed their check against measurements. ωB97M-V's barriers are 13 kJ/mol (17%) off on average for molecules in water, and order 49 of 53 clearly different pairs rightly, but its differences are about as far off as the measured ones are large. Against films' etch rates it's 27 kJ/mol (30%) off for Si, Ge and their compounds, and 44 (54%) too low for metals' oxides. It orders only 24 of 35 clear pairs of films rightly, and wrongly makes nitride faster than silica in dilute HF, and Ge slower than Si in H₂O₂.", "A metal starts with at most four neighbours here, fewer than it has in many solids, and so may react far more easily than its film. Its levels include its uptake of water, which is taken to be fast, so they aren't like for like with a nonmetal's. It can take up only the case's own few waters, which it shares with any second metal, so it may still have too few.", {"for": ["OH⁻", "H₃O⁺ (hydrolysis)"], "about": "Water's own path also runs in such a bath, so a barrier above water's doesn't mean that this etchant slows the step."}, {"for": ["HF with H₃O⁺", "HCl"], "about": "The etchant's parts start together, and the cost of bringing them together from a dilute bath is left out."}], "members": [{"member": "water", "note": "Hydrolysis. Its record lists a doubt.", "ωB97M-V": 39.7, "PBE0-D3(BJ)": 36.1, "r²SCAN-D4": 39.2, "LC-ωPBE-D3(BJ)": 35.6, "ωB97M-V in C-PCM": 53.5}, {"member": "OH⁻", "note": "Hydrolysis.", "ωB97M-V": 24.7, "PBE0-D3(BJ)": 24.2, "r²SCAN-D4": 30.0, "LC-ωPBE-D3(BJ)": 19.0, "ωB97M-V in C-PCM": 31.5}, {"member": "H₃O⁺ (hydrolysis)", "note": "Hydrolysis.", "ωB97M-V": 54.9, "PBE0-D3(BJ)": 48.1, "r²SCAN-D4": 49.9, "LC-ωPBE-D3(BJ)": 50.1, "ωB97M-V in C-PCM": 52.9}, {"member": "HF", "note": "Binding first.", "ωB97M-V": 40.8, "PBE0-D3(BJ)": 32.9, "r²SCAN-D4": 36.1, "LC-ωPBE-D3(BJ)": 36.7, "ωB97M-V in C-PCM": 46.4}, {"member": "F⁻", "note": "Binding first. Its record lists a doubt.", "ωB97M-V": 38.4, "PBE0-D3(BJ)": 38.1, "r²SCAN-D4": 36.2, "LC-ωPBE-D3(BJ)": 39.6, "ωB97M-V in C-PCM": 43.5}, {"member": "HF₂⁻", "note": "Binding first.", "ωB97M-V": 36.0, "PBE0-D3(BJ)": 32.4, "r²SCAN-D4": 32.5, "LC-ωPBE-D3(BJ)": 34.1, "ωB97M-V in C-PCM": 40.7}, {"member": "HF with H₃O⁺", "note": "Binding first. Its zero leaves out the coming together of HF and H₃O⁺ from a dilute bath, whose free energy is +21 kJ/mol by ωB97M-V at 1 mol/L, from three waters round each.", "ωB97M-V": 35.9, "PBE0-D3(BJ)": 28.0, "r²SCAN-D4": 31.3, "LC-ωPBE-D3(BJ)": 32.6, "ωB97M-V in C-PCM": 38.5}, {"member": "H₃PO₄", "note": "Binding first.", "ωB97M-V": 53.7, "PBE0-D3(BJ)": 46.6, "r²SCAN-D4": 51.1, "LC-ωPBE-D3(BJ)": 47.3, "ωB97M-V in C-PCM": 58.1}, {"member": "HCl", "note": "Binding first. Its zero leaves out the coming together of Cl⁻ and H₃O⁺ from a dilute bath, whose free energy is +22 kJ/mol by ωB97M-V at 1 mol/L, from three waters round each. Its record lists a doubt.", "ωB97M-V": 43.2, "PBE0-D3(BJ)": 37.9, "r²SCAN-D4": 41.5, "LC-ωPBE-D3(BJ)": 38.8, "ωB97M-V in C-PCM": 48.7}, {"member": "H₂O₂, keeping its O–O bond", "note": "Binding first.", "ωB97M-V": 33.8, "PBE0-D3(BJ)": 24.8, "r²SCAN-D4": 28.1, "LC-ωPBE-D3(BJ)": 29.7, "ωB97M-V in C-PCM": 47.0}], "agreement": {"margin": 4.0, "all methods": {"on_each_member's_sign": {"agree": 10, "disagree": 0}, "on_each_pair's_order": {"agree": 23, "disagree": 1, "too_close_to_tell": 21}}, "PBE0-D3(BJ) against ωB97M-V": {"on_each_member's_sign": {"agree": 10, "disagree": 0}, "on_each_pair's_order": {"agree": 28, "disagree": 0, "too_close_to_tell": 17}, "mean_difference": -5.2, "mean_absolute_difference_as_percent_of_the_mean_size": 13.0, "mean_absolute_difference_in_changes_between_members_as_percent_of_their_mean_size": 35.3}, "r²SCAN-D4 against ωB97M-V": {"on_each_member's_sign": {"agree": 10, "disagree": 0}, "on_each_pair's_order": {"agree": 28, "disagree": 0, "too_close_to_tell": 17}, "mean_difference": -2.52, "mean_absolute_difference_as_percent_of_the_mean_size": 8.9, "mean_absolute_difference_in_changes_between_members_as_percent_of_their_mean_size": 33.2}, "LC-ωPBE-D3(BJ) against ωB97M-V": {"on_each_member's_sign": {"agree": 10, "disagree": 0}, "on_each_pair's_order": {"agree": 30, "disagree": 0, "too_close_to_tell": 15}, "mean_difference": -3.76, "mean_absolute_difference_as_percent_of_the_mean_size": 10.0, "mean_absolute_difference_in_changes_between_members_as_percent_of_their_mean_size": 22.3}, "ωB97M-V in C-PCM against ωB97M-V": {"on_each_member's_sign": {"agree": 10, "disagree": 0}, "on_each_pair's_order": {"agree": 28, "disagree": 0, "too_close_to_tell": 17}, "mean_difference": 5.97, "mean_absolute_difference_as_percent_of_the_mean_size": 15.9, "mean_absolute_difference_in_changes_between_members_as_percent_of_their_mean_size": 50.0}}}, {"quantity": "the path's highest free energy above the separate reactants at 25 °C, in kJ/mol", "methods_and_checks": ["Each cluster is a free molecule, whose name gives the bond that breaks after a dash, or as atoms 1 and 2 of its SMILES, and one step's rate isn't a film's etch rate. The functionals' values are def2-TZVPD single points by PySCF 2.15.1, in SMD water unless another continuum is named, on B3LYP-D4's structures, which a learned potential proposed, and with B3LYP-D4's vibrations. Any CCSD(T) is Psi4 1.11's DLPNO, with MP2's correction to the basis limit and ωB97M-V's solvation. The separate reactants are the cluster alone, and the etchant with its waters, each at 1 mol/L but for water, which is pure. Every method's barrier is along the path whose top is the lowest found by ωB97M-V, though it may start from a minimum beside that path, and every method's highest free energy is on that same path, which needn't be the lowest by the other methods. These calculations missed their check against measurements. ωB97M-V's barriers are 13 kJ/mol (17%) off on average for molecules in water, and order 49 of 53 clearly different pairs rightly, but its differences are about as far off as the measured ones are large. Against films' etch rates it's 27 kJ/mol (30%) off for Si, Ge and their compounds, and 44 (54%) too low for metals' oxides. It orders only 24 of 35 clear pairs of films rightly, and wrongly makes nitride faster than silica in dilute HF, and Ge slower than Si in H₂O₂.", "A metal starts with at most four neighbours here, fewer than it has in many solids, and so may react far more easily than its film. Its levels include its uptake of water, which is taken to be fast, so they aren't like for like with a nonmetal's. It can take up only the case's own few waters, which it shares with any second metal, so it may still have too few.", {"for": ["OH⁻", "H₃O⁺ (hydrolysis)"], "about": "Water's own path also runs in such a bath, so a barrier above water's doesn't mean that this etchant slows the step."}, {"for": ["HF with H₃O⁺", "HCl"], "about": "The etchant's parts start together, and the cost of bringing them together from a dilute bath is left out."}], "members": [{"member": "water", "ωB97M-V": -7.9, "PBE0-D3(BJ)": -1.4, "r²SCAN-D4": -11.7, "LC-ωPBE-D3(BJ)": -1.3, "ωB97M-V in C-PCM": -6.1}, {"member": "OH⁻", "ωB97M-V": -83.9, "PBE0-D3(BJ)": -68.1, "r²SCAN-D4": -78.1, "LC-ωPBE-D3(BJ)": -71.4, "ωB97M-V in C-PCM": -93.9}, {"member": "H₃O⁺ (hydrolysis)", "ωB97M-V": 41.3, "PBE0-D3(BJ)": 45.4, "r²SCAN-D4": 35.2, "LC-ωPBE-D3(BJ)": 48.3, "ωB97M-V in C-PCM": 37.2}, {"member": "HF", "ωB97M-V": -4.7, "PBE0-D3(BJ)": 0.1, "r²SCAN-D4": -11.3, "LC-ωPBE-D3(BJ)": 2.5, "ωB97M-V in C-PCM": -12.6}, {"member": "F⁻", "ωB97M-V": -18.6, "PBE0-D3(BJ)": -10.5, "r²SCAN-D4": -29.7, "LC-ωPBE-D3(BJ)": -3.7, "ωB97M-V in C-PCM": -36.4}, {"member": "HF₂⁻", "ωB97M-V": -12.2, "PBE0-D3(BJ)": -9.5, "r²SCAN-D4": -27.3, "LC-ωPBE-D3(BJ)": -0.9, "ωB97M-V in C-PCM": -30.2}, {"member": "HF with H₃O⁺", "ωB97M-V": 8.8, "PBE0-D3(BJ)": 16.4, "r²SCAN-D4": 6.1, "LC-ωPBE-D3(BJ)": 16.6, "ωB97M-V in C-PCM": 7.4}, {"member": "H₃PO₄", "ωB97M-V": 0.6, "PBE0-D3(BJ)": 0.1, "r²SCAN-D4": -7.3, "LC-ωPBE-D3(BJ)": 3.1, "ωB97M-V in C-PCM": -10.7}, {"member": "HCl", "ωB97M-V": 5.8, "PBE0-D3(BJ)": 13.0, "r²SCAN-D4": 5.4, "LC-ωPBE-D3(BJ)": 12.8, "ωB97M-V in C-PCM": 4.1}, {"member": "H₂O₂, keeping its O–O bond", "ωB97M-V": -1.9, "PBE0-D3(BJ)": -2.4, "r²SCAN-D4": -12.2, "LC-ωPBE-D3(BJ)": 3.9, "ωB97M-V in C-PCM": -0.3}], "agreement": {"margin": 4.0, "all methods": {"on_each_member's_sign": {"agree": 4, "disagree": 0, "too_close_to_tell": 6}, "on_each_pair's_order": {"agree": 33, "disagree": 2, "too_close_to_tell": 10}}, "PBE0-D3(BJ) against ωB97M-V": {"on_each_member's_sign": {"agree": 6, "disagree": 0, "too_close_to_tell": 4}, "on_each_pair's_order": {"agree": 37, "disagree": 0, "too_close_to_tell": 8}, "mean_difference": 5.58, "mean_absolute_difference_as_percent_of_the_mean_size": 31.1, "mean_absolute_difference_in_changes_between_members_as_percent_of_their_mean_size": 16.9}, "r²SCAN-D4 against ωB97M-V": {"on_each_member's_sign": {"agree": 8, "disagree": 0, "too_close_to_tell": 2}, "on_each_pair's_order": {"agree": 38, "disagree": 0, "too_close_to_tell": 7}, "mean_difference": -5.82, "mean_absolute_difference_as_percent_of_the_mean_size": 37.6, "mean_absolute_difference_in_changes_between_members_as_percent_of_their_mean_size": 21.8}, "LC-ωPBE-D3(BJ) against ωB97M-V": {"on_each_member's_sign": {"agree": 4, "disagree": 0, "too_close_to_tell": 6}, "on_each_pair's_order": {"agree": 35, "disagree": 0, "too_close_to_tell": 10}, "mean_difference": 8.26, "mean_absolute_difference_as_percent_of_the_mean_size": 44.5, "mean_absolute_difference_in_changes_between_members_as_percent_of_their_mean_size": 12.8}, "ωB97M-V in C-PCM against ωB97M-V": {"on_each_member's_sign": {"agree": 8, "disagree": 0, "too_close_to_tell": 2}, "on_each_pair's_order": {"agree": 39, "disagree": 1, "too_close_to_tell": 5}, "mean_difference": -6.88, "mean_absolute_difference_as_percent_of_the_mean_size": 40.7, "mean_absolute_difference_in_changes_between_members_as_percent_of_their_mean_size": 27.3}}}, {"quantity": "the free energy of the whole reaction with the neutral reagent, between separate molecules with no explicit water at 25 °C, in kJ/mol", "methods_and_checks": ["Each cluster is a free molecule, whose name gives the bond that breaks after a dash, or as atoms 1 and 2 of its SMILES, and one step's rate isn't a film's etch rate. The functionals' values are def2-TZVPD single points by PySCF 2.15.1, in SMD water unless another continuum is named, on B3LYP-D4's structures, which a learned potential proposed, and with B3LYP-D4's vibrations. Any CCSD(T) is Psi4 1.11's DLPNO, with MP2's correction to the basis limit and ωB97M-V's solvation. The separate reactants are the cluster alone, and the etchant with its waters, each at 1 mol/L but for water, which is pure.", "Against eight measured equilibria, ωB97M-V's net reactions are 28 kJ/mol (109%) too favourable for the four in which HF replaces a borate's OH, and 6 (47%) off on average for the rest.", {"for": ["HF"], "about": "Against the NBS tables (Wagman et al., J. Phys. Chem. Ref. Data 11, Suppl. 2, 1982), ωB97M-V in SMD hydrates a lone HF 14 kJ/mol (43%) too weakly, and a water 4 kJ/mol (16%) too strongly, which by itself makes the side with HF too high."}], "members": [{"member": "water", "ωB97M-V": -0.8, "PBE0-D3(BJ)": 1.4, "r²SCAN-D4": -0.6, "LC-ωPBE-D3(BJ)": 1.3, "CCSD(T)": 0.3, "ωB97M-V in C-PCM": 0.6}, {"member": "HF", "ωB97M-V": -27.1, "PBE0-D3(BJ)": -24.3, "r²SCAN-D4": -30.7, "LC-ωPBE-D3(BJ)": -28.6, "CCSD(T)": -21.6, "ωB97M-V in C-PCM": -19.6}, {"member": "H₃PO₄", "ωB97M-V": 10.4, "PBE0-D3(BJ)": 9.4, "r²SCAN-D4": 9.2, "LC-ωPBE-D3(BJ)": 9.1, "CCSD(T)": 9.6, "ωB97M-V in C-PCM": 17.0}, {"member": "HCl", "ωB97M-V": 1.2, "PBE0-D3(BJ)": -2.5, "r²SCAN-D4": -5.1, "LC-ωPBE-D3(BJ)": 6.2, "CCSD(T)": -3.1, "ωB97M-V in C-PCM": 6.1}, {"member": "H₂O₂, keeping its O–O bond", "ωB97M-V": 0.0, "PBE0-D3(BJ)": 2.3, "r²SCAN-D4": -10.5, "LC-ωPBE-D3(BJ)": 5.4, "CCSD(T)": -3.2, "ωB97M-V in C-PCM": 1.3}], "agreement": {"margin": 4.0, "all methods": {"on_each_member's_sign": {"agree": 2, "disagree": 2, "too_close_to_tell": 1}, "on_each_pair's_order": {"agree": 5, "disagree": 3, "too_close_to_tell": 2}}, "PBE0-D3(BJ) against ωB97M-V": {"on_each_member's_sign": {"agree": 2, "disagree": 0, "too_close_to_tell": 3}, "on_each_pair's_order": {"agree": 7, "disagree": 0, "too_close_to_tell": 3}, "mean_difference": 0.52, "mean_absolute_difference_as_percent_of_the_mean_size": 30.4, "mean_absolute_difference_in_changes_between_members_as_percent_of_their_mean_size": 21.2}, "r²SCAN-D4 against ωB97M-V": {"on_each_member's_sign": {"agree": 2, "disagree": 0, "too_close_to_tell": 3}, "on_each_pair's_order": {"agree": 7, "disagree": 0, "too_close_to_tell": 3}, "mean_difference": -4.28, "mean_absolute_difference_as_percent_of_the_mean_size": 55.2, "mean_absolute_difference_in_changes_between_members_as_percent_of_their_mean_size": 34.4}, "LC-ωPBE-D3(BJ) against ωB97M-V": {"on_each_member's_sign": {"agree": 2, "disagree": 0, "too_close_to_tell": 3}, "on_each_pair's_order": {"agree": 5, "disagree": 0, "too_close_to_tell": 5}, "mean_difference": 1.94, "mean_absolute_difference_as_percent_of_the_mean_size": 38.7, "mean_absolute_difference_in_changes_between_members_as_percent_of_their_mean_size": 26.1}, "CCSD(T) against ωB97M-V": {"on_each_member's_sign": {"agree": 2, "disagree": 0, "too_close_to_tell": 3}, "on_each_pair's_order": {"agree": 7, "disagree": 0, "too_close_to_tell": 3}, "mean_difference": -0.34, "mean_absolute_difference_as_percent_of_the_mean_size": 37.7, "mean_absolute_difference_in_changes_between_members_as_percent_of_their_mean_size": 31.0}, "ωB97M-V in C-PCM against ωB97M-V": {"on_each_member's_sign": {"agree": 2, "disagree": 0, "too_close_to_tell": 3}, "on_each_pair's_order": {"agree": 7, "disagree": 0, "too_close_to_tell": 3}, "mean_difference": 4.34, "mean_absolute_difference_as_percent_of_the_mean_size": 54.9, "mean_absolute_difference_in_changes_between_members_as_percent_of_their_mean_size": 22.9}}}]}